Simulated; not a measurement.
{"material": "amorphous SiO₂/largely crystalline HfO₂ with an oxide layer of Nd", "family": "dipole layers between amorphous silica and largely crystalline hafnia", "design": {"dopant": "Nd", "codopant": null, "share": 50}, "added_cations_1e14_per_cm2": {"Nd": 7.26}, "method": "Learned potentials made this structure. NEP89 quenched the two films, and PET-MAD relaxed them, and then, with every mass set to 25 u, melted the middle of the stack at 5000 K, held it at 3200 K for 4.5 ps, cooled it to 1400 K in 9 ps and then to 100 K, and relaxed it. r²SCAN in our DFT code at 500 eV (PAW, Γ point, dipole correction) then relaxed it for up to 12 steps, towards 0.12 eV/Å. Atoms tagged 0 stayed where the potentials put them, and those tagged 2 moved as one body. The undoped stacks' and crystalline oxides' values were calculated beforehand in our DFT code, with the same PAW files. A threshold shift is the vacuum step of a blank, which is the same stack with a layer of HfO₂, less this stack's. The learned potential is poor for open 4f shells, so it melted La in place of Nd, and only the DFT relaxation tells the two apart. There Nd is trivalent, with its 4f electrons held in the core, so their levels are left out of the gap.", "check_against_measurements": "This method missed its check: for six elements, differences between mean shifts were 0.32 V off, where 0.25 was allowed and predicting no change gives 0.44. That supports a large change's direction, and not its size. The other quantities are unchecked. No measured shift was compared for Nd.", "limits": "There is no silicon channel, gate metal or fixed charge, and the layer was put at the interface by hand. The potentials have no explicit long-range electrostatics. PET-MAD's energies favour large dipoles more than r²SCAN's do, so it probably exaggerates differences between layers. The slab's free faces can set its gap. The melt's height is fixed by an assumed volume for each oxide, which the added thickness mostly repeats.", "note": "This is one small glass. Its step scatters from glass to glass by 0.6 to 1.2 V, depending on the layer, so only the mean of many is a prediction. A state's shares are as our DFT code divides it among the atoms, and another division would give other shares.", "caution": "Some of these results are doubtful; see the notes after them.", "zero_of_the_shifts": "The blank only adds HfO₂ to HfO₂, which should shift nothing, yet its vacuum step lies 0.26 ± 0.05 V from that of the stack with no layer, for an unknown cause. So the zero of these shifts is unsure by about that much, and those from the blank were mostly more negative than the measured ones.", "threshold_shift_of_all_cells_V": {"mean": -0.508, "standard_error": 0.069, "cells": 127, "mean_from_the_stack_with_no_layer": -0.242}, "r2SCAN": {"vacuum_step_hafnia_less_silica_eV": 0.497, "slab_gap_eV": 3.353, "highest_filled_state_shares": {"O": 0.95, "Si": 0.0, "Hf": 0.04, "Nd": 0.0}, "lowest_empty_state_shares": {"O": 0.51, "Si": 0.07, "Hf": 0.02, "Nd": 0.41}, "threshold_shift_V": -1.893, "largest_force_left_eV_per_angstrom": 0.29, "dopants": {"Nd": {"effective_coordination_number": 5.19, "oxygen_bond_angstrom": 2.364, "share_of_its_oxygens_on_Si": 0.5, "share_of_its_oxygens_on_Hf": 0.54}}, "Si_O_Si_bridges": 40, "oxygens_on_one_Si": 16, "O_O_bonds": 0}, "structure_from_the_learned_potentials": {"cell_angstrom": [10.5, 10.5, 30.0], "elements": "O O Si O Si O O O O O Si Si O O O O O O O Si O O Si O O O O O Si O O O O Si O Si O Si O O Si O O O Si O O O Si O Si Si Si Si Si O O O O O O O O O Si Si Si Si O Si O Si O O O Hf O O O O O O O Hf Hf O O O O O Hf Hf O O O O O O Hf Hf O O Hf O Hf O O Hf Hf O Hf Hf O O Hf O Hf O O Hf O O O O O O Hf O Hf O O Hf O O O Hf O Hf Hf O O Hf Hf O Nd Nd O O O O O O O O Nd Nd Nd Nd O O Nd Nd O O", "tags": "11101100100001111100010011001010101110101001101101000000001100000111111121221212111222211121221111211111122112211222122221212222112211121122211211111111111111111111", "positions_angstrom": [[4.501, 2.298, 12.554], [10.263, 3.807, 9.477], [2.266, 0.564, 9.766], [2.556, 7.418, 8.96], [0.048, 2.742, 10.671], [2.956, 7.033, 14.413], [2.048, 0.667, 8.133], [3.734, 3.728, 6.199], [1.729, 9.568, 10.07], [0.396, 8.59, 7.915], [4.088, 7.032, 8.61], [5.14, 9.681, 7.08], [4.251, 5.845, 7.522], [7.647, 4.297, 12.581], [5.767, 0.092, 12.519], [9.677, 1.159, 14.39], [0.168, 7.568, 10.247], [0.714, 6.165, 12.349], [7.866, 5.01, 7.81], [4.957, 4.532, 6.884], [5.914, 10.472, 8.282], [8.136, 0.01, 9.744], [1.022, 4.642, 8.773], [4.654, 8.32, 7.82], [9.185, 7.839, 18.893], [6.377, 8.766, 10.421], [7.579, 8.41, 8.111], [7.849, 2.363, 8.55], [0.567, 1.09, 15.337], [9.134, 9.117, 6.038], [0.548, 3.625, 11.958], [1.551, 3.405, 7.861], [7.04, 4.391, 10.129], [1.189, 8.236, 9.263], [1.523, 10.249, 15.133], [10.047, 7.059, 11.635], [10.301, 4.1, 16.241], [7.139, 3.821, 8.63], [3.018, 4.77, 12.483], [9.204, 5.132, 5.667], [1.622, 4.923, 11.763], [6.347, 9.361, 6.005], [3.873, 10.435, 6.407], [1.856, 5.071, 10.099], [9.779, 5.536, 16.766], [7.524, 7.031, 5.924], [9.325, 8.178, 12.513], [1.198, 1.639, 10.384], [2.306, 0.413, 6.549], [3.764, 0.768, 10.487], [7.704, 5.474, 6.262], [7.001, 9.549, 9.105], [0.225, 5.644, 6.055], [2.143, 3.384, 6.319], [7.676, 8.526, 6.486], [5.615, 3.677, 8.101], [6.231, 4.824, 5.855], [2.024, 1.841, 5.816], [4.813, 6.722, 9.995], [9.076, 2.035, 10.982], [0.423, 7.21, 5.599], [0.58, 5.734, 7.649], [1.295, 9.807, 5.884], [1.266, 4.502, 5.49], [0.193, 8.676, 6.324], [5.549, 7.573, 11.154], [7.63, 5.275, 11.327], [7.833, 1.59, 9.988], [8.989, 5.991, 11.005], [4.307, 7.793, 14.003], [6.354, 1.755, 10.631], [5.075, 1.16, 11.522], [9.172, 6.869, 22.675], [2.066, 5.371, 18.96], [7.423, 9.622, 24.448], [5.675, 8.333, 24.069], [5.57, 7.9, 18.86], [2.177, 4.349, 22.485], [3.837, 8.177, 20.579], [3.926, 1.939, 24.507], [0.415, 2.928, 20.532], [8.968, 5.991, 15.393], [5.704, 5.402, 19.016], [9.179, 3.09, 24.073], [0.424, 0.505, 22.974], [5.68, 4.341, 22.488], [0.428, 1.939, 24.502], [3.922, 0.192, 20.783], [0.504, 8.225, 20.59], [7.441, 2.926, 20.757], [9.173, 8.334, 24.067], [9.195, 9.324, 20.389], [3.92, 9.623, 24.443], [7.424, 7.182, 24.495], [3.949, 2.961, 20.343], [1.976, 2.793, 18.543], [3.91, 5.453, 20.834], [1.996, 0.078, 18.714], [7.424, 5.75, 22.969], [7.495, 1.446, 19.3], [7.45, 0.245, 20.914], [9.214, 5.387, 18.333], [5.599, 9.337, 20.365], [0.411, 0.251, 20.792], [2.198, 9.401, 20.344], [3.922, 7.184, 24.495], [3.924, 4.379, 24.44], [2.166, 3.969, 20.367], [0.33, 1.428, 18.941], [0.42, 9.625, 24.439], [3.923, 5.752, 22.969], [7.353, 6.865, 19.131], [7.598, 5.503, 20.703], [7.428, 1.937, 24.51], [3.925, 0.505, 22.981], [0.426, 4.38, 24.436], [3.915, 6.638, 19.127], [5.678, 9.592, 22.49], [2.175, 6.872, 22.671], [5.679, 3.088, 24.075], [2.177, 1.62, 22.687], [9.099, 0.157, 18.894], [5.674, 6.866, 22.678], [7.382, 8.267, 20.604], [2.172, 9.595, 22.485], [9.177, 4.344, 22.485], [2.177, 3.091, 24.071], [5.678, 1.616, 22.693], [7.332, 7.16, 15.278], [9.082, 2.687, 18.801], [9.175, 1.62, 22.689], [7.426, 0.502, 22.982], [0.242, 5.502, 20.754], [5.936, 0.132, 18.823], [6.029, 2.812, 18.619], [2.173, 8.336, 24.064], [4.249, 9.178, 14.867], [5.69, 3.99, 20.425], [0.424, 5.754, 22.963], [7.429, 4.378, 24.443], [9.168, 9.595, 22.488], [9.178, 4.055, 20.324], [0.475, 6.798, 19.166], [0.425, 7.184, 24.491], [2.14, 4.072, 16.623], [5.701, 4.41, 16.894], [6.517, 6.408, 11.784], [4.067, 2.575, 16.214], [3.811, 5.854, 17.104], [7.007, 6.657, 17.071], [1.6, 2.284, 14.829], [4.579, 8.002, 12.367], [5.561, 6.742, 14.406], [2.217, 7.908, 18.634], [8.185, 10.084, 13.123], [2.221, 8.214, 16.206], [3.613, 1.009, 14.497], [3.972, 1.388, 18.58], [7.651, 9.001, 14.896], [6.8, 3.908, 14.961], [9.006, 3.56, 14.325], [5.197, 4.452, 13.179], [0.536, 6.561, 16.957], [0.231, 1.3, 16.89]]}, "structure_after_r2SCAN": {"cell_angstrom": [10.5, 10.5, 30.0], "elements": "O O Si O Si O O O O O Si Si O O O O O O O Si O O Si O O O O O Si O O O O Si O Si O Si O O Si O O O Si O O O Si O Si Si Si Si Si O O O O O O O O O Si Si Si Si O Si O Si O O O Hf O O O O O O O Hf Hf O O O O O Hf Hf O O O O O O Hf Hf O O Hf O Hf O O Hf Hf O Hf Hf O O Hf O Hf O O Hf O O O O O O Hf O Hf O O Hf O O O Hf O Hf Hf O O Hf Hf O Nd Nd O O O O O O O O Nd Nd Nd Nd O O Nd Nd O O", "tags": "11101100100001111100010011001010101110101001101101000000001100000111111121221212111222211121221111211111122112211222122221212222112211121122211211111111111111111111", "positions_angstrom": [[4.258, 1.96, 12.438], [10.27, 3.775, 9.439], [2.242, 0.526, 9.748], [2.556, 7.418, 8.96], [0.062, 2.739, 10.651], [2.771, 6.664, 14.328], [2.048, 0.667, 8.133], [3.734, 3.728, 6.199], [1.658, 9.562, 10.087], [0.396, 8.59, 7.915], [4.088, 7.032, 8.61], [5.14, 9.681, 7.08], [4.251, 5.845, 7.522], [7.516, 4.473, 12.629], [5.629, -0.149, 12.498], [9.53, 0.55, 14.006], [0.142, 7.494, 10.159], [0.866, 6.172, 12.275], [7.866, 5.01, 7.81], [4.957, 4.532, 6.884], [5.914, 10.472, 8.282], [8.149, 0.01, 9.718], [1.022, 4.642, 8.773], [4.654, 8.32, 7.82], [9.053, 6.727, 18.496], [6.264, 8.828, 10.378], [7.579, 8.41, 8.111], [7.849, 2.363, 8.55], [0.473, 0.353, 14.875], [9.134, 9.117, 6.038], [0.545, 3.618, 11.938], [1.551, 3.405, 7.861], [7.032, 4.377, 10.148], [1.189, 8.236, 9.263], [1.349, 9.498, 14.554], [10.118, 6.944, 11.576], [10.268, 3.245, 15.698], [7.139, 3.821, 8.63], [3.1, 4.607, 12.36], [9.204, 5.132, 5.667], [1.686, 4.87, 11.736], [6.347, 9.361, 6.005], [3.873, 10.435, 6.407], [1.885, 5.035, 10.067], [9.714, 4.627, 16.327], [7.524, 7.031, 5.924], [9.327, 7.999, 12.45], [1.211, 1.629, 10.381], [2.306, 0.413, 6.549], [3.792, 0.59, 10.331], [7.704, 5.474, 6.262], [7.001, 9.549, 9.105], [0.225, 5.644, 6.055], [2.143, 3.384, 6.319], [7.676, 8.526, 6.486], [5.615, 3.677, 8.101], [6.231, 4.824, 5.855], [2.024, 1.841, 5.816], [4.85, 6.674, 9.955], [9.054, 2.098, 10.997], [0.423, 7.21, 5.599], [0.58, 5.734, 7.649], [1.295, 9.807, 5.884], [1.266, 4.502, 5.49], [0.193, 8.676, 6.324], [5.519, 7.564, 11.124], [7.655, 5.343, 11.301], [7.83, 1.577, 10.007], [9.14, 5.774, 10.984], [4.18, 7.313, 13.955], [6.354, 1.668, 10.724], [5.014, 0.93, 11.455], [9.058, 5.73, 22.225], [1.914, 4.246, 18.477], [7.308, 8.482, 23.998], [5.561, 7.194, 23.619], [5.447, 6.761, 18.42], [2.063, 3.21, 22.035], [3.724, 7.03, 20.14], [3.812, 0.8, 24.057], [0.291, 1.79, 20.113], [8.839, 5.107, 15.007], [5.631, 4.268, 18.62], [9.064, 1.951, 23.623], [0.31, -0.634, 22.524], [5.566, 3.202, 22.038], [0.314, 0.8, 24.052], [3.775, -0.939, 20.307], [0.399, 7.105, 20.164], [7.345, 1.778, 20.32], [9.059, 7.194, 23.617], [9.076, 8.204, 19.944], [3.806, 8.484, 23.993], [7.31, 6.042, 24.045], [3.843, 1.84, 19.932], [1.882, 1.648, 18.183], [3.76, 4.324, 20.362], [1.901, -1.12, 18.112], [7.31, 4.611, 22.519], [7.39, 0.296, 18.859], [7.369, -0.89, 20.459], [9.189, 4.309, 17.876], [5.467, 8.198, 19.916], [0.339, -0.876, 20.3], [2.1, 8.266, 19.869], [3.807, 6.044, 24.045], [3.81, 3.239, 23.99], [2.044, 2.859, 19.933], [0.222, 0.332, 18.504], [0.306, 8.485, 23.989], [3.808, 4.613, 22.519], [7.229, 5.736, 18.732], [7.508, 4.365, 20.278], [7.314, 0.798, 24.06], [3.811, -0.634, 22.531], [0.312, 3.241, 23.986], [3.817, 5.483, 18.661], [5.564, 8.452, 22.04], [2.061, 5.732, 22.221], [5.564, 1.948, 23.625], [2.063, 0.48, 22.236], [9.007, -0.973, 18.421], [5.56, 5.726, 22.228], [7.246, 7.143, 20.183], [2.058, 8.456, 22.035], [9.062, 3.205, 22.035], [2.063, 1.952, 23.621], [5.563, 0.477, 22.243], [7.202, 6.304, 14.983], [8.974, 1.57, 18.36], [9.061, 0.481, 22.239], [7.312, -0.637, 22.532], [0.154, 4.359, 20.321], [5.814, -0.993, 18.397], [5.922, 1.659, 18.21], [2.059, 7.196, 23.614], [4.269, 8.648, 14.882], [5.595, 2.838, 20.001], [0.309, 4.615, 22.513], [7.315, 3.238, 23.993], [9.054, 8.456, 22.038], [9.074, 2.918, 19.899], [0.363, 5.684, 18.755], [0.311, 6.045, 24.041], [2.065, 2.99, 16.33], [5.665, 3.207, 16.542], [6.722, 6.629, 11.663], [3.97, 1.524, 15.985], [3.819, 4.477, 16.704], [6.887, 5.523, 16.673], [1.537, 1.521, 14.426], [4.49, 7.796, 12.342], [5.367, 6.121, 14.133], [2.128, 6.781, 18.219], [7.932, 9.526, 13.253], [1.759, 7.711, 16.012], [3.558, 0.262, 14.175], [3.872, 0.305, 18.216], [7.55, 8.187, 14.914], [6.656, 2.834, 14.475], [8.88, 2.927, 13.855], [5.199, 3.945, 12.932], [0.374, 5.741, 16.543], [0.157, 0.377, 16.449]]}, "notes_on_the_results": {"known_limit": "Where our DFT code holds a lanthanide's 4f shell in the core, it uses pslibrary's PAW files with an added f projector. That projector was set by agreement with VASP, so a repeat in VASP isn't wholly independent. "}, "run_times": ["melt and quench of 2 cells with the learned potential PET-MAD, 64 runs (164 atoms): 2,869 to 5,592 s each on 4 vCPUs (AMD EPYC, Intel Xeon).", "r²SCAN relaxation in our DFT code, 127 runs (164 atoms): 146 to 1,504 s each on 16 vCPUs (AMD EPYC, Intel Xeon).", "HSE06 single point in our DFT code, 4 runs (164 atoms): 504 to 680 s each on 16 vCPUs (AMD EPYC, Intel Xeon)."]}